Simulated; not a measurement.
{"formula": "CaHAsO4·H2O", "space_group": "Pbcn", "property": "band gap", "method": {"name": "HSE06, without phonons or spin–orbit coupling, but for the values that name the coupling", "program": "dft"}, "notes": ["Coordinates of k are in the reciprocal axes of the conventional cell."], "values": {"band_gap_eV": 6.28, "gap_type": "direct", "valence_top_at": "Γ", "conduction_bottom_at": "Γ", "least_direct_gap_eV": 6.28, "band_gap_with_spin_orbit_eV": 6.28}, "structure": {"cell": {"a": 6.877, "b": 7.885, "c": 15.766}, "sites": [["Ca", "8d", 0.1238, 0.1844, 0.0459], ["H", "8d", 0.0841, 0.1254, 0.6498], ["H", "8d", 0.172, 0.0126, 0.2137], ["H", "8d", 0.1857, 0.236, 0.3118], ["As", "8d", 0.1258, 0.4393, 0.8875], ["O", "8d", 0.0438, 0.303, 0.577], ["O", "8d", 0.0448, 0.3677, 0.364], ["O", "8d", 0.1074, 0.0051, 0.6595], ["O", "8d", 0.2037, 0.0626, 0.465], ["O", "8d", 0.2181, 0.3533, 0.7943]], "relaxed_in": "r²SCAN+rVV10", "starting_structure": "a measured one from the Crystallography Open Database"}, "ground_state": {"method": "r²SCAN+rVV10", "program": "dft", "energy_above_hull_meV_per_atom": 5, "band_gap_eV": 4.97, "magnetic_order": "none"}, "notes_on_the_results": {"notes": ["The valence bands are as high at a point near k = (0, 0.17, 0), to within 0.01 eV.", "Spin–orbit coupling doesn't change the gap in r²SCAN on this structure, and so is taken not to change HSE06's."], "on_the_method": {"known_error": "In our tests on 19 crystals other than halides to which it gave over 6 eV, HSE06 missed the measured gap, mostly an edge of absorption, by 0.65 eV on average, and was usually too narrow."}}, "run_times": {"this_property": ["HSE06 single point with band energies (80 atoms, 8 k-points, bands at 5 k-points): 63 s on 32 vCPUs (Intel Xeon).", "r²SCAN single point, 2 runs (80 atoms): 17 s (12 k-points) and 28 s (48 k-points) on 16 vCPUs (AMD EPYC).", "r²SCAN single point with band energies, 2 runs (80 atoms, 12 k-points): 19 s (bands at 11 k-points) and 34 s (bands at 22 k-points) on 16 vCPUs (AMD EPYC).", "r²SCAN+SOC single point with band energies (80 atoms, 12 k-points, with a search for the band edges over many further k-points): 47 s on 16 vCPUs (AMD EPYC).", "Together these used 72 vCPU-minutes.", "Of these, the runs added for a study of the band edges with spin–orbit coupling (methods run: r²SCAN, r²SCAN+SOC) used 39 vCPU-minutes.", "A calculation may also rest on runs that weren't added for it."]}}